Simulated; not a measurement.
{"formula": "C6H3N3O9", "space_group": "P2_1", "property": "Bader charges", "method": {"name": "r²SCAN+rVV10, with Bader's analysis of the density", "program": "our DFT code", "known_error": "In our tests on over 100 crystals, our DFT code's and VASP's mean charges of an element differed by 0.01 e in the median, and by about 0.3 e at most, in perchlorates, where our DFT code's match a calculation with all the electrons."}, "notes": ["Sites are numbered by element in the order of the structure's list, and are given only where an element's atoms differ by 0.05 e or more.", "A Bader charge is not an oxidation state: in a salt it's usually smaller, and in an alloy it also counts how the atoms share the space.", "Our own script averages the atoms' charges, and gives any maximum of the density on a bond between two like atoms of a non-metal or metalloid to those atoms.", "The remaining notes are on the crystal's structure and ground state.", "In a crystal of molecules, the gap in r²SCAN+rVV10 was typically 35 to 45% narrower than by G₀W₀ in our tests."], "structure": {"cell": {"a": 8.057, "b": 6.166, "c": 9.035, "beta": 108.01}, "sites": [["C", "2a", 0.0562, 0, 0.181], ["C", "2a", 0.0661, 0.8833, 0.715], ["C", "2a", 0.1159, 0.3453, 0.3297], ["C", "2a", 0.121, 0.5505, 0.866], ["C", "2a", 0.1754, 0.1486, 0.28], ["C", "2a", 0.1859, 0.7354, 0.8126], ["H", "2a", 0.2385, 0.8191, 0.1713], ["H", "2a", 0.3435, 0.42, 0.4416], ["H", "2a", 0.3787, 0.8878, 0.7949], ["O", "2a", 0.0358, 0.2186, 0.5999], ["O", "2a", 0.1079, 0.8242, 0.1276], ["O", "2a", 0.2241, 0.4845, 0.4168], ["O", "2a", 0.2319, 0.2182, 0.9642], ["O", "2a", 0.29, 0.0681, 0.6643], ["O", "2a", 0.3388, 0.506, 0.0969], ["O", "2a", 0.3546, 0.7626, 0.8554], ["O", "2a", 0.4084, 0.9333, 0.2801], ["O", "2a", 0.4617, 0.2308, 0.411], ["N", "2a", 0.132, 0.0671, 0.6565], ["N", "2a", 0.2398, 0.4152, 0.9823], ["N", "2a", 0.3553, 0.1025, 0.3252]], "relaxed_in": "r²SCAN+rVV10", "starting_structure": "a measured one from the Crystallography Open Database"}, "values": {"mean_charges_e": {"C": 0.59, "H": 0.66, "O": -0.72, "N": 0.31}, "charges_of_unlike_sites_e": {"C1": 0.79, "C2": 0.39, "C3": 0.82, "C4": 0.35, "C5": 0.38, "C6": 0.8, "O1": -0.47, "O2": -1.19, "O3": -1.16, "O4": -0.47, "O5": -0.53, "O6": -0.47, "O7": -1.17, "O8": -0.49, "O9": -0.51, "N1": 0.31, "N2": 0.37, "N3": 0.26}, "mean_basin_volumes_Å3": {"C": 7.7, "H": 1.4, "O": 15.3, "N": 7.0}}, "ground_state": {"method": "r²SCAN+rVV10", "program": "our DFT code", "energy_above_hull_meV_per_atom": 625, "magnetic_order": "none"}, "notes_on_the_results": {"notes": ["The remaining notes are on the crystal's structure and ground state.", "Its volume ends 7% smaller and its cell's c ends 7% shorter than in the measured structure from which it began. The calculation leaves out thermal and zero-point expansion."]}, "run_times": {"this_property": ["Our DFT code, r²SCAN+rVV10 single point with Bader charges (42 atoms, 100 k-points): 40 s on 16 vCPUs (Intel Xeon)."]}}